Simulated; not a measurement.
{"formula": "Sr2CaWO6", "space_group": "P2_1/c", "property": "an insulator's quasiparticle gap, with spin–orbit coupling", "method": {"name": "G₀W₀ with spin–orbit coupling, starting from the crystal as relaxed in r²SCAN", "program": "dft", "run_in": "G₀W₀ with spin–orbit coupling", "as_run": ["G₀W₀ from r²SCAN, by the DFT code, on the structure that r²SCAN relaxed in the DFT code, with the screening's full dependence on frequency and without phonons. Each band edge is then moved as spin–orbit coupling moves it in r²SCAN."], "by_quantity": ["band gap, least direct gap: G₀W₀ from r²SCAN, plus r²SCAN's shift by spin–orbit coupling"], "in_general": "One step of many-body perturbation theory corrects the band edges, usually r²SCAN's. With elements beyond Ni, each then moves as spin–orbit coupling moves it in r²SCAN. Excitons and phonons are left out. On 23 heavy-atom crystals it missed measured gaps by 0.2 eV on average and 0.9 at worst, mostly too wide. Beyond those, CsF's was 0.8 too narrow. Copper's filled d levels make gaps about 1 eV too narrow, probably partly because our basis is incomplete. The DFT code calculates the quasiparticle levels, and r²SCAN's with and without the coupling. Our own scripts extrapolate the first in plane waves and k-points, interpolate them onto the crystal's denser bands, and add the coupling's effect.", "caveats": ["No parameter was fitted to measurement, but r²SCAN is G₀W₀'s usual start here because it came nearest to measured gaps in tests, which may have included this crystal."]}, "notes": ["G₀W₀ from r²SCAN, by the DFT code, on the structure that r²SCAN relaxed in the DFT code, with the screening's full dependence on frequency and without phonons. Each band edge is then moved as spin–orbit coupling moves it in r²SCAN."], "caution": "Some of these results are doubtful; see the notes after them.", "structure": {"cell": {"a": 5.759, "b": 5.876, "c": 10.026, "beta": 125.22}, "sites": [["Sr", "4e", 0.2391, 0.0426, 0.7485], ["Ca", "2a", 0, 0, 0], ["W", "2d", 0.5, 0, 0.5], ["O", "4e", 0.1918, 0.1874, 0.4602], ["O", "4e", 0.2691, 0.7325, 0.4524], ["O", "4e", 0.3557, 0.0271, 0.2733]], "relaxed_in": "r²SCAN", "starting_structure": "a measured one from the Crystallography Open Database"}, "values": {"band_gap_by_G₀W₀_plus_r²SCAN's_shift_by_spin–orbit_coupling_in_eV": 5.2, "least_direct_gap_by_G₀W₀_plus_r²SCAN's_shift_by_spin–orbit_coupling_in_eV": 5.23, "excess_of_the_least_direct_gap_over_the_band_gap_by_G₀W₀_plus_r²SCAN's_shift_by_spin–orbit_coupling_in_eV": 0.02}, "notes_on_the_results": {"notes": ["Band gap in G₀W₀, with spin–orbit coupling: 5.20 eV, indirect, from the zone-boundary point k = (0, 0.5, 0.5) to Γ. The least direct gap is 5.23 eV, at Γ. Other k-points, in another valley or along a flat band, lie so near an edge in energy that whether the gap is direct is too close to tell. Taken at face value, the valence band is about as high at a point near k = (0.04, 0.33, 0.21) as at the zone-boundary point k = (0, 0.5, 0.5). Here k is in the reciprocal axes of the conventional cell. Without the coupling the band gap is 5.25 eV. The steps and the error that follow are of that gap.", "In r²SCAN, G₀W₀'s two edge states lie 3.61 eV apart. With bare exact exchange in place of r²SCAN's exchange and correlation they would lie 13.7 eV apart, so screening takes back 8.5 eV. The quasiparticles' weights Z are 0.75 at the top and 0.81 at the bottom.", "Convergence: 24 k-points, with the screening and the empty bands cut off at 100 eV, give an unconverged 5.04 eV. Extrapolating the mesh, from 8 and 24 points, changes that by 0.00 eV. Extrapolating the basis, by runs with harder PAW files and cutoffs of up to 260 eV on a coarser mesh, and by a remainder that is fitted to higher cutoffs in small cells, changes it by +0.20 eV. An edge lies between the mesh's points, where the correction is interpolated. The numerical error is about ±0.07 eV, mostly from the basis."], "on_the_method": {"caveats": ["An edge lies between the mesh's points, where the correction is interpolated. The numerical error is about ±0.07 eV, mostly from the basis."], "uncertainty_of_the_calculation": {"band gap": "0.07 eV"}}}, "run_times": {"this_calculation": ["G₀W₀@r²SCAN quasiparticle energies with their ground state, 4 runs (20 atoms): from 10 s (2 k-points, 709 bands, 100 eV screening cutoff) to 40 s (2 k-points, 1,428 bands, 165 eV screening cutoff) on 4 vCPUs (AMD EPYC), summing to 99 s.", "G₀W₀@r²SCAN quasiparticle energies with their ground state, 2 runs (20 atoms): 28 s (24 k-points, 709 bands, 100 eV screening cutoff) and 44 s (2 k-points, 2,733 bands, 260 eV screening cutoff) on 16 vCPUs (AMD EPYC).", "r²SCAN single point with band energies, 2 runs (20 atoms, 36 k-points): 8 s (bands at 1 k-point) and 9 s (bands at 8 k-points) on 4 vCPUs (AMD EPYC).", "r²SCAN+SOC single point with band energies (20 atoms, 36 k-points, with a search for the band edges over many further k-points): 18 s on 16 vCPUs (AMD EPYC).", "Together these used 32 vCPU-minutes."]}}